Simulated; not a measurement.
{"formula": "La2Ni7", "space_group": "P6_3/mmc", "property": "magnetic moments under pressure", "method": {"name": "r²SCAN, from cells of slightly less and more volume with the shape and atoms relaxed, at 0 K", "program": "dft", "known_error": "In our tests of r²SCAN on three strongly magnetic metals, the net moment's fall with pressure was within 12% of the measured one in two of them, but three times too small in YFe₂, and in 29 crystals whose d ln m/d ln V was 1 or more, another meta-GGA found no magnetic order in half, and typically differed by a factor of two in the rest."}, "notes": ["The remaining notes are on the crystal's structure and ground state.", "r²SCAN can give a metal moments that are too large, or that the real one lacks, and can choose the wrong order."], "caution": "The crystal's structure or ground state is in some doubt; see the notes after the results.", "structure": {"cell": {"a": 4.99, "c": 24.479}, "sites": [["La", "4f", "1/3", "2/3", 0.0308], ["La", "4f", "1/3", "2/3", 0.174], ["Ni", "2a", 0, 0, 0], ["Ni", "4e", 0, 0, 0.1693], ["Ni", "4f", "1/3", "2/3", 0.6684], ["Ni", "6h", 0.833, 0.666, 0.25], ["Ni", "12k", 0.1659, 0.3318, 0.5881]], "relaxed_in": "r²SCAN", "starting_structure": "a measured one from the Crystallography Open Database"}, "values": {"log_moment_slope_with_log_volume": 2.4, "hydrostatic_bulk_modulus_GPa": 130}, "ground_state": {"method": "r²SCAN", "program": "dft", "energy_above_hull_meV_per_atom": 0, "magnetic_order": "ferromagnetic", "kind_of_order_is_decided_in_this_method": false}, "notes_on_the_results": {"notes": ["With 2% less and more volume (steps of 0.02 in ln V), and the shape and atoms relaxed, in the same magnetic order, the pressure changes by +2.72 and −2.48 GPa, which is a bulk modulus of 130 GPa. Each 1% of volume changes a by 0.32% and c by 0.35%.", "The integral of the spin density's size, which is 0.26 μB per atom, changes by −4.59% when squeezed and by +5.01% when stretched, so d ln m/d ln V is 2.40. The net moment changes by −0.051 and +0.056 μB per formula unit.", "The remaining notes are on the crystal's structure and ground state.", "The magnetic order is undecided, since the lowest states are too close to rank with confidence."]}, "run_times": {"this_property": ["r²SCAN relaxation in a fixed cell, 5 runs (36 atoms, 200 k-points, spin-polarised): from 2.7 min (3 steps) to 3.8 min (4 steps) on 16 vCPUs (Intel Xeon), summing to 15 min."]}}